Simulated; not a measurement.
{"formula": "KGd2CuS4", "space_group": "Cmcm", "property": "orbital make-up of the electronic states", "method": {"name": "r²SCAN, with Löwdin's projections of the states", "program": "our DFT code", "known_error": "In our tests on 61 crystals, our DFT code and VASP agreed within 0.05 eV on a centre and 1 point on a share nine times in ten, but another choice of orbitals often changes a share by 10 to 60% of itself, and typically moves a centre by 0.1 eV, or by 0.3 for an early metal's d and 0.7 for a metal's p."}, "notes": ["Our DFT code projects the states on free atoms' orbitals, made orthogonal by Löwdin's method, and our own script averages over energy, so counts and shares are approximate.", "A shell's centre is the mean energy of the middle 80% of its filled states, over all its element's atoms, and its marks are the means around their 10% and 90% points. Its count includes its share of the bonds, so a formally empty shell has one too.", "r²SCAN puts Gd's filled 4f states about 3 eV too high, and its empty ones too low.", "Energies are from the valence-band top, and states are counted down to −12 eV, or −17 for K 3p, Gd 5d and S 3p. A shell may have gaps between its marks, so its centre is a mean and needn't be a level. Weight in a distant band can pull a mark far out, and the centre too.", "The shares of the highest filled and the lowest empty state are means over any states that are degenerate with them. Those within 0.3 eV can differ, since a flatter band nearby can outweigh that state.", "The rest of the states lies in shells that aren't named, such as most elements' outer s, or in no orbital, as between the atoms. Most metals' empty p shells aren't projected on, so their neighbours' counts and shares take in part of that weight.", "The d shell of Gd is wide enough to take in part of the neighbours' states, so its weight in the filled states can be too high.", "These states are calculated without spin–orbit coupling, which would split Gd 4f.", "The remaining notes are on the crystal's structure and ground state.", "The gap in r²SCAN is typically 20 to 30% too narrow, by our tests.", "r²SCAN can choose the wrong magnetic order, or give one to a crystal that really has none."], "structure": {"cell": {"a": 3.986, "b": 13.591, "c": 13.768}, "sites": [["K", "4c", 0, 0.1078, 0.25], ["Gd", "8f", 0, 0.3655, 0.0623], ["Cu", "4c", 0, 0.8366, 0.25], ["S", "4a", 0, 0, 0], ["S", "4c", 0, 0.4293, 0.25], ["S", "8f", 0, 0.263, 0.6127]], "relaxed_in": "r²SCAN", "starting_structure": "a calculated one from the Materials Project"}, "values": {"filled_shells": {"K 3p": {"electrons_per_atom": 6.0, "centre_eV": -13.56, "lower_mark_eV": -13.7, "upper_mark_eV": -13.0}, "Gd 5d": {"electrons_per_atom": 1.8, "centre_eV": null, "lower_mark_eV": null, "upper_mark_eV": -1.4}, "Gd 4f": {"electrons_per_atom": 7.1, "centre_eV": -4.85, "lower_mark_eV": -4.9, "upper_mark_eV": -4.7}, "Cu 3d": {"electrons_per_atom": 9.7, "centre_eV": -1.77, "lower_mark_eV": -3.5, "upper_mark_eV": -0.5}, "S 3p": {"electrons_per_atom": 4.8, "centre_eV": -2.82, "lower_mark_eV": -4.3, "upper_mark_eV": -1.0}}, "shares_within_0.3_eV_of_the_valence_band_top_percent": {"S 3p": 46, "Cu 3d": 45, "Gd 5d": 3, "Gd 4f": 2, "the rest": 3}, "shares_within_0.3_eV_of_the_conduction_band_bottom_percent": {"Gd 5d": 73, "S 3p": 9, "Gd 4f": 9, "Cu 3d": 1, "the rest": 8}, "shares_of_the_highest_filled_state_percent": {"S 3p": 48, "Cu 3d": 45, "Gd 4f": 3, "Gd 5d": 2, "the rest": 2}, "shares_of_the_lowest_empty_state_percent": {"Gd 5d": 76, "S 3p": 9, "Gd 4f": 3, "Cu 3d": 3, "the rest": 9}}, "ground_state": {"method": "r²SCAN", "program": "our DFT code", "energy_above_hull_meV_per_atom": 0, "magnetic_order": "antiferromagnetic"}, "notes_on_the_results": {"notes": ["Part of Gd 5d lies far down, among the s bands, which pull its lower mark down to −12.4 eV, and can pull its centre too, which comes out at −4.02 eV, so neither is given as a value.", "The highest energy at which K 3p holds most of the states is −13.42 eV, and the next band begins 0.10 eV above that."]}, "run_times": {"this_property": ["Our DFT code, r²SCAN single point with density of states (16 atoms, 147 k-points, 900-point k-mesh for the density of states, spin-polarised): 3.7 min on 16 vCPUs (AMD EPYC)."]}}